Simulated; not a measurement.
{"formula": "Tl3V5O14", "space_group": "P31m", "property": "surface energy and band edges", "of": {"face": "(1 0 -1 2)", "terminations": ["O (out of VO), with O (out of TlO) at 0.60 Å, half a plane of O at 0.91 Å, V (out of TlV) at 1.07 Å, O at 1.17 Å, V at 1.36 Å, half a plane of O at 1.58 Å, half a plane of O at 1.73 Å and TlVO2 at 1.99 Å beneath it as cut", "half a plane of O, with half a plane of O at 0.21 Å, Tl (out of TlV) at 0.72 Å, half a plane of O at 0.82 Å, Tl (out of TlO) at 1.26 Å, O at 1.42 Å, VO2 at 1.59 Å, V (out of VO) at 1.76 Å and TlVO2 at 2.25 Å beneath it as cut"]}, "method": {"name": "r²SCAN on a slab", "program": "dft"}, "notes": ["The cut isn't flat, but goes round some atoms.", "The cut breaks 20.3 Tl–O (2.86 to 3.16 Å) and 1.4 V–O (1.92 Å) bonds per nm², besides 1.4 Tl–O (3.36 Å) contacts, for the two new faces together.", "The slab's two sides differ, so its energy and stress are their means, and any pair of numbers is in the order of the terminations.", "The slab is bare and stoichiometric. A learned potential (PET-OMat) chose its cut.", "The values leave out spin–orbit coupling.", "The remaining notes are on the crystal's structure and ground state.", "In our tests on thirteen oxides of pentavalent V, the gap in r²SCAN was from 13% narrower than the measured one to 30% wider, and more often wider."], "caution": "Some of these results are doubtful; see the notes after them.", "structure": {"cell": {"a": 8.685, "c": 5.183}, "sites": [["Tl", "3c", 0.3889, 0, 0], ["V", "2b", "1/3", "2/3", 0.4713], ["V", "3c", 0.7719, 0, 0.4792], ["O", "2b", "1/3", "2/3", 0.7857], ["O", "3c", 0.1676, 0, 0.409], ["O", "3c", 0.7539, 0, 0.7856], ["O", "6d", 0.1688, 0.7072, 0.3558]], "relaxed_in": "r²SCAN", "starting_structure": "a measured one from the Crystallography Open Database", "slab": {"atoms": 176, "thickness_A": 19.6, "surface_cell": {"a": 8.68, "b": 15.91, "gamma": 90.0}}}, "values": {"mean_surface_energy_J_per_m2": null, "ionisation_energy_eV": null, "electron_affinity_eV": null}, "ground_state": {"method": "r²SCAN", "program": "dft", "energy_above_hull_meV_per_atom": 0, "magnetic_order": "none"}, "notes_on_the_results": {"notes": ["As cut, the slab has an electric field inside, from a polar cut or from charge that passes between its sides, and it wasn't relaxed. Another termination of this face needn't have one. Such a field tilts a slab's levels, and makes its energy depend on its thickness. So its figures are unreliable, and none is given as a value."], "on_the_method": {"known_error": "None applies, since it gives no value."}}, "run_times": {"this_property": ["The learned potential PET-OMat, first guess at the structure, which DFT may not use (22 atoms): 9 s on 4 vCPUs (Intel Xeon).", "The learned potential PET-OMat, screening and relaxations of candidate slabs, 5 runs: from 2.9 min (at most 128 atoms, 1 face) to 10 min (at most 128 atoms, 12 faces) on 16 vCPUs, summing to 27 min.", "r²SCAN single point, 8 runs: from 17 s (66 atoms, 12 k-points, cell with vacuum) to 16 min (110 atoms, 42 k-points, cell with vacuum) on 16 vCPUs, summing to 36 min.", "r²SCAN single point, 6 runs: from 26 s (22 atoms, 60 k-points) to 92 s (44 atoms, 12 k-points, cell with vacuum) on 4 vCPUs (Intel Xeon), summing to 5.6 min.", "r²SCAN relaxation in a fixed cell (44 atoms, 8 k-points, cell with vacuum, 9 steps): 65 s on 4 vCPUs (AMD EPYC 9R45).", "r²SCAN relaxation in a fixed cell (66 atoms, 8 k-points, cell with vacuum, 9 steps): 77 s on 16 vCPUs (Intel Xeon).", "r²SCAN single point with band energies (66 atoms, 12 k-points, bands at 29 k-points, cell with vacuum): 46 s on 16 vCPUs (AMD EPYC).", "r²SCAN single point with band energies, 2 runs (22 atoms, bands at 1 k-point): 18 s (24 k-points) and 25 s (45 k-points) on 4 vCPUs (Intel Xeon).", "HSE06 single point with band energies (22 atoms, 45 k-points, bands at 1 k-point): 60 s on 16 vCPUs (Intel Xeon).", "HSE06 single point (44 atoms, 6 k-points, cell with vacuum): 39 s on 16 vCPUs (AMD EPYC).", "Together these used 18 vCPU-hours.", "These runs were for 4 cuts of its faces together."]}}